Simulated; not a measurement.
{"title": "First ligand exchange, on hydroxylated bixbyite In₂O₃(111), with 3.4 bridging OH per nm²: TiCl₄ binds at O–H and loses Cl as HCl", "sort": "first ligand exchange", "process": "Steps of this sort occur in a precursor's half-cycle of atomic layer deposition. These molecules and this surface are one of many combinations that were calculated for comparison, and need not be a working process.", "equation": "O–H* + TiCl₄ → O–TiCl₃* + HCl", "notation": "A star marks what is bound to the surface.", "surface": "hydroxylated bixbyite In₂O₃(111), with 3.4 bridging OH per nm²", "molecules": ["TiCl₄, titanium tetrachloride", "HCl, hydrogen chloride"], "series": [{"series": "on several surfaces: TiCl₄ binds at X–H and loses Cl as HCl", "what_changes": "the surface", "here": "hydroxylated bixbyite In₂O₃(111), with 3.4 bridging OH per nm²"}, {"series": "on hydroxylated bixbyite In₂O₃(111), with 3.4 bridging OH per nm²: MCl₄ binds at O–H and loses Cl as HCl", "what_changes": "the central atom M", "here": "Ti"}, {"series": "on hydroxylated bixbyite In₂O₃(111), with 3.4 bridging OH per nm²: TiL₄ binds at O–H and loses L as HL", "what_changes": "the ligand L", "here": "Cl"}], "method": {"slab": "The slab was cut from the bulk crystal, with 3 trilayers, of which the lowest is held. Water was split on it, at places that were sought with the learned potential PET-MAD and ranked in r²SCAN+rVV10. Its back has the same ending, which is held too. The cell has r²SCAN+rVV10's own lattice constants. For this record DFT relaxed all but the 49 held atoms of the slab's 138 (In₄₈H₁₂O₇₈), in a periodic cell of 14.32 by 14.32 Å at 120° (1.78 nm²) that is 27.5 Å high. Any DFT that went into making the slab beforehand, as for its lattice constants, was done in our DFT code, another plane-wave PAW code.", "dft": "Plane-wave PAW DFT in VASP 6.6.1, with a cutoff of 500 eV, the Γ point alone, Gaussian smearing of 0.01 eV and a dipole correction. Each gas is one molecule in a box, at the same cutoff. The PAW datasets are VASP's Cl_h, H_GW, In_d, O_GW_new and Ti_sv_GW, whose projectors are applied in real space on slabs. Structures were converged on r²SCAN+rVV10's own forces, to 0.03 eV/Å unless a doubt says otherwise, by our optimiser, in which a learned potential only chooses the next point. Each energy is then a single point from a fresh start, with its total moment held at a whole number. Where a closed shell on a slab had orbitals that polarise easily, or a narrow gap, a start with opposed moments was tried too, and a triplet if that won, if the gap was narrow or, in r²SCAN+rVV10, if one atom had filled and empty levels close together. A molecule with a small gap was tried at other total moments. Other methods began from r²SCAN+rVV10's moments, and on a slab kept an open shell's total. The lowest state is given, and that search can miss a lower one. The values in HSE06-D3(BJ), rev-vdW-DF2 and RPBE are such single points on r²SCAN+rVV10's structures, and not those methods' own minima or saddles. RPBE has no dispersion term, so can put a state that dispersion binds, as it does a large adsorbed molecule, far too high. Short launches in RPBE start each run, seed its spins, and print the charges of r²SCAN+rVV10's orbitals, which they then hold still. Their energies and forces, of which VASP can warn, aren't used.", "search": "Paths were searched with the potential PET-MAD (PET-MAD-S 1.6, learned from r²SCAN without spin), with D3(BJ) added. From 28 choices of reacting atoms it relaxed 333 poses with the bonds half made, tried to climb from 31 of them to saddles, and drove the bonds from 30 other starts, and found 13 paths, repeats included. The choices were of these sorts: at an OH bonded to two In, with that group's own hydrogen; at an OH bonded to three In, with that group's own hydrogen; at an OH bonded to three In, with the proton of a neighbour, an OH bonded to three In; at an OH bonded to three In, with the proton of a neighbour, an OH bonded to two In; at an OH bonded to two In, with the proton of a neighbour, an OH bonded to three In; at an O atom bonded to three In, with the proton of a neighbour, an OH bonded to two In; at an OH bonded to two In, with that group's own hydrogen, from a start that also touches an O atom bonded to four In; at an OH bonded to three In, with that group's own hydrogen, from a start that also touches an OH bonded to three In; and 2 more. A second learned potential made 147 further searches for saddles and relaxed 200 poses of the adsorbed gas. 4 of the lowest paths were then tried in DFT. A path, or another reaction altogether, may exist.", "zero_point_terms": "They are harmonic, from the vibrations of 9 atoms at and around the reacting bonds, with all the others held. Each is for r²SCAN+rVV10's own states, and needn't suit a method whose value is between others. DFT's are from central differences of 0.03 Å, which soften the turning of an X–H, so that a free H₂'s or HF's reads up to about 200i cm⁻¹. "}, "known_errors": ["This sort of step missed our check against measurements. Against 4 measured apparent activation energies, of silanes with silica's OH and of water with Al–CH₃, with zero-point terms added, r²SCAN+rVV10 was off by 0.27 eV on average (31% of their mean size), and too low in 2. On the same structures the error was 0.26 eV (30%) in HSE06-D3(BJ), 0.28 eV (33%) in rev-vdW-DF2, 0.48 eV (56%) in RPBE. Of 5 differences over 0.3 eV between those cases, r²SCAN+rVV10 had the right sign in 3, and was off by 0.45 eV (55%) on average. One reference was measured in supercritical CO₂, and one is our slope through two measured rates. No barrier of a metal precursor, or on a nitride, was checked. As a rough test of energies, one molecule's ligand exchanges in r²SCAN+rVV10 released this share of a whole cycle's measured heat, which includes the film's condensation: 72% for Al₂O₃. These checks, and any counts of repeated searches, are from calculations in our DFT code, another code. On our DFT code's structures for 81 cases, VASP's barriers and energies differed from that code's by a mean 0.016 eV in r²SCAN+rVV10 (1.4% of their mean size), by 0.009 eV or less in HSE06-D3(BJ) and RPBE (under 1%), and by 0.031 eV in rev-vdW-DF2 (3%). In the 38 quickest of 64 cases that were repeated whole, r²SCAN+rVV10's values differed by a median 0.013 eV (1%). But three of those searches ended with another path or site, and had values up to fourfold, or 1.5 eV, apart.", "In 97 random steps of this kind, searched with one potential, a second search with twice the tries found a path more than 0.1 eV lower, or one with no barrier, in 16, where barriers averaged 0.9 eV. Three slower ones hadn't ended, and neither search can find a mechanism that wasn't among its routes.", "In our DFT code, a finer k-mesh moved barriers and reaction energies by under 0.01 eV on average (under 1%), and by 0.17 eV at most.", "Energies are electronic ones, extrapolated to no smearing, with no zero-point, thermal or entropy terms and no spin–orbit coupling. They hold for this slab and coverage, and the slab's size wasn't varied for this case."], "reacting_bonds": {"where_the_product's_search_began": "at an OH bonded to two In, with that group's own hydrogen", "bonds_to_form": ["H138–Cl141", "Ti139–O130"], "bonds_to_break": ["O130–H138"], "bonds_free_to_break_or_stay": ["Ti139–Cl141"]}, "outcome": "No path for this step was found, so the barrier is unknown. One search ended thus: “The search hadn't ended after 266 DFT calculations.” The product is the lowest that a separate search with the potential found, relaxed by DFT.", "values": [{"quantity": "barrier", "definition": "No path was found.", "eV": null}, {"quantity": "adsorption energy", "definition": "The energy of the adsorbed complex less that of the reactants apart. It's negative where the gas binds. The value includes a change of the surface's own, in which In116–O131 and O131–H136 parted. Places near the reacting sites were searched, and DFT also began from the lowest pose of a separate search over the whole face.", "eV": {"r²SCAN+rVV10": -2.74, "HSE06-D3(BJ)": -3.04, "rev-vdW-DF2": -2.14, "RPBE": -0.54}}, {"quantity": "reaction energy", "definition": "The energy of the products apart less that of the reactants apart. It's negative where the step releases energy.", "eV": {"r²SCAN+rVV10": -1.08, "HSE06-D3(BJ)": -1.38, "rev-vdW-DF2": -0.91, "RPBE": -0.37}}], "notes": ["HSE06-D3(BJ)'s exact exchange is on VASP's coarser grid (PRECFOCK = Fast). "], "states": {"about": "All of these are r²SCAN+rVV10's, unless a key names another method. An atom's number is its place in the cell, and a bonded neighbour is any atom within about 1.3 times the sum of the covalent radii, which at a saddle can be a mere contact. Energies count from the surface before the step, with any arriving gas far away. Stiff vibrations are the harmonic ones above 1300 cm⁻¹, of the atoms around the reacting bonds alone. A slab's gap and edges are those of the whole thin slab at its k-points, surface states and underside included, so they aren't the material's own. Where a molecule has no bound empty level, its LUMO is a state of its box. The dipole is the whole cell's, and is positive where its positive end is on top. Bader's charges are from VASP's smooth valence density, in basins that critic2 found, and in tests lay up to 0.23 e from those of our DFT code (about 6% of Si's, and 10% of H's). ", "in_order": [{"state": "the surface before the step", "is": "a minimum", "lengths_Å": {"O130–H138": 0.96}, "stiff_vibrations_per_cm": [3809], "bonded_neighbours_Å": {"O130": "H138 0.96, In115 2.25, In109 2.29", "H138": "O130 0.96"}, "bader_charges_e": {"O130": -1.32, "H138": 0.62}, "gap_eV": {"r²SCAN+rVV10": 1.73, "HSE06-D3(BJ)": 2.7}, "band_edges_from_the_vacuum_eV": {"r²SCAN+rVV10": {"highest_filled": -5.77, "lowest_empty": -4.03}, "HSE06-D3(BJ)": {"highest_filled": -6.47, "lowest_empty": -3.77}}, "dipole_e_Å": -0.02}, {"state": "the arriving gas", "is": "a molecule of TiCl₄", "lengths_Å": {"Ti139–Cl141": 2.17}, "bonded_neighbours_Å": {"Ti139": "Cl143 2.17, Cl142 2.17, Cl140 2.17, Cl141 2.17", "Cl141": "Ti139 2.17"}, "bader_charges_e": {"Ti139": 2.01, "Cl141": -0.5}, "homo_lumo_gap_eV": {"r²SCAN+rVV10": 4.08, "HSE06-D3(BJ)": 5.12}}, {"state": "the adsorbed complex", "is": "a minimum off the path, the lowest that was found with the gas whole, which may lie at another site", "energy_eV": -2.74, "lengths_Å": {"Ti139–Cl141": 2.44, "Ti139–O131": 1.67, "Cl142–In102": 2.68}, "stiff_vibrations_per_cm": [3817], "bonded_neighbours_Å": {"In102": "O118 2.11, O100 2.15, O99 2.21, O78 2.23, O98 2.27, Cl142 2.68", "O131": "Ti139 1.67, In111 2.17", "Ti139": "O131 1.67, Cl140 2.20, Cl142 2.38, Cl141 2.44, Cl143 2.51", "Cl141": "Ti139 2.44, In116 2.75", "Cl142": "Ti139 2.38, In102 2.68"}, "bader_charges_e": {"In102": 1.89, "O131": -1.0, "Ti139": 2.08, "Cl141": -0.67, "Cl142": -0.65, "sum over the atoms from the gas": -0.46}, "gap_eV": {"r²SCAN+rVV10": 1.72, "HSE06-D3(BJ)": 2.69}, "dipole_e_Å": -0.93, "other_bonds_since_the_reactants": "In102–Cl142, In103–Cl143, In116–Cl141, O120–H136 and O131–Ti139 formed, and In116–O131 and O131–H136 parted"}, {"state": "the surface after the step", "is": "a minimum", "lengths_Å": {"Ti139–O130": 1.67}, "bonded_neighbours_Å": {"O130": "Ti139 1.67, In115 2.24", "Ti139": "O130 1.67, Cl142 2.21, Cl140 2.24, Cl143 2.28"}, "bader_charges_e": {"O130": -1.04, "Ti139": 2.05}, "gap_eV": {"r²SCAN+rVV10": 1.74, "HSE06-D3(BJ)": 2.7}, "band_edges_from_the_vacuum_eV": {"r²SCAN+rVV10": {"highest_filled": -6.45, "lowest_empty": -4.71}, "HSE06-D3(BJ)": {"highest_filled": -7.15, "lowest_empty": -4.45}}, "dipole_e_Å": -0.71, "other_bonds_since_the_reactants": "In104–Cl143 formed, and In109–O130 parted"}, {"state": "the leaving gas", "is": "a molecule of HCl", "lengths_Å": {"H138–Cl141": 1.28}, "stiff_vibrations_per_cm": [2973], "bonded_neighbours_Å": {"H138": "Cl141 1.28", "Cl141": "H138 1.28"}, "bader_charges_e": {"H138": 0.29, "Cl141": -0.29}, "homo_lumo_gap_eV": {"r²SCAN+rVV10": 7.8, "HSE06-D3(BJ)": 8.31}}]}, "structures": {"about": "Positions in Å of the reacting groups and the atoms that hold them, with the vacuum along +z. The slab is periodic in its plane, so two bonded atoms may be printed a cell apart. The minima and saddles are r²SCAN+rVV10's.", "the surface before the step": "In104 2.11 9.09 13.98; In109 0.17 12.41 14.36; In115 3.67 12.58 14.50; O130 1.93 11.89 15.73; H138 1.86 12.10 16.67", "the surface after the step": "In104 2.08 9.10 14.02; In109 -0.02 12.48 14.23; In115 3.76 12.59 14.43; O130 2.48 11.79 16.09; Ti139 2.26 10.84 17.45; Cl140 4.29 10.33 18.24; Cl142 1.03 11.92 18.92; Cl143 1.16 8.97 16.74"}, "notes_on_the_results": {"doubts": ["By the adsorbed complex, O131–H136 parted too. The equation doesn't show that, and the energies include it."]}, "run_times": ["search for the step's paths with the learned potential PET-MAD and D3(BJ), 2 runs (143 atoms): 9,878 to 10,710 s each on 16 vCPUs (AMD EPYC).", "first guesses at the step's saddles with the learned potential PET-MAD and D3(BJ), 2 runs (143 atoms): 366 to 584 s each on 16 vCPUs (AMD EPYC, Intel Xeon).", "searches for saddles and their ends with a learned potential, and not DFT, 6 runs (143 atoms): 32 to 585 s each on one shared H100.", "turning groups about their bonds, with no energies, 2 runs: 3 to 4 s each on 4 vCPUs (AMD EPYC).", "relaxations with a learned potential, and not DFT, 3 runs (141 to 143 atoms): 33 to 50 s each on one shared H100.", "checks of the proposed structures with the learned potential PET-MAD and D3(BJ), 3 runs (143 atoms): 35 to 517 s each on 8 vCPUs (AMD EPYC, Intel Xeon).", "r²SCAN+rVV10 relaxation in VASP, with the learned potential PET-MAD choosing the steps, 13 runs (138 to 143 atoms): 969 to 3,240 s each on 32 vCPUs (AMD EPYC, Intel Xeon).", "r²SCAN+rVV10 single point in VASP, after a rough start in RPBE, 13 runs (138 to 143 atoms): 639 to 1,882 s each on 32 vCPUs (AMD EPYC, Intel Xeon).", "r²SCAN+rVV10 relaxation of a molecule in VASP, with the learned potential PET-MAD choosing the steps, 2 runs (2 to 5 atoms): 90 to 191 s each on 8 vCPUs (AMD EPYC, Intel Xeon).", "r²SCAN+rVV10 single point of a molecule in VASP, after a rough start in RPBE, 2 runs (2 to 5 atoms): 105 to 210 s each on 8 vCPUs (AMD EPYC).", "r²SCAN+rVV10 search for saddles and their ends in VASP, with the learned potential PET-MAD choosing the steps, 2 runs (143 atoms): 86,558 to 86,733 s each on 32 vCPUs (AMD EPYC).", "search for the lowest product with the learned potential PET-MAD and D3(BJ) (143 atoms): 385 s on 16 vCPUs (Intel Xeon).", "relaxations with the learned potential PET-MAD and D3(BJ) (141 atoms): 209 s on 16 vCPUs (AMD EPYC).", "rev-vdW-DF2 single point of a molecule in VASP, after a rough start in RPBE, 2 runs (2 to 5 atoms): 43 to 841 s each on 8 vCPUs (AMD EPYC, Intel Xeon).", "RPBE single point of a molecule in VASP, after a rough start in RPBE, 2 runs (2 to 5 atoms): 17 to 155 s each on 8 vCPUs (AMD EPYC).", "HSE06-D3(BJ) single point of a molecule in VASP, after a rough start in RPBE, 2 runs (2 to 5 atoms): 23 to 67 s each on 8 vCPUs (AMD EPYC).", "rev-vdW-DF2 single point in VASP, after a rough start in RPBE, 3 runs (138 to 143 atoms): 528 to 777 s each on 16 vCPUs (AMD EPYC, Intel Xeon).", "RPBE single point in VASP, after a rough start in RPBE, 3 runs (138 to 143 atoms): 539 to 622 s each on 16 vCPUs (AMD EPYC).", "HSE06-D3(BJ) single point in VASP, after a rough start in RPBE, 3 runs (138 to 143 atoms): 1,528 to 2,665 s each on 32 vCPUs (AMD EPYC, Intel Xeon).", "r²SCAN+rVV10 force constants by finite differences in VASP, 3 runs (138 to 143 atoms): 7,141 to 14,715 s each on 32 vCPUs (AMD EPYC).", "r²SCAN+rVV10 force constants by finite differences in VASP, 2 runs (2 to 5 atoms): 235 to 1,065 s each on 8 vCPUs (AMD EPYC, Intel Xeon)."]}